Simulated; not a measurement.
{"formula": "ScNbSb", "space_group": "I4/mmm", "property": "electric field gradients and quadrupole couplings", "method": {"name": "r²SCAN", "program": "dft", "known_error": "In our tests on 74 crystals, 83 quadrupole couplings of various elements lay typically 10% from the measured ones, and within 25% four times in five, though small ones can be far off."}, "notes": ["The gradients are for atoms at rest. Vzz is the tensor's principal value of largest size. A coupling is the size of eQVzz/h, for the isotope's tabulated quadrupole moment Q (Stone, IAEA, INDC(NDS)-0833, 2021).", "Spin–orbit coupling is left out, which can move the gradients at and beside Sb. In our tests it moved some heavy elements' by next to nothing, and Bi's in Bi₂Se₃ by over half."], "caution": "Some of these results are doubtful; see the notes after them.", "structure": {"cell": {"a": 4.083, "c": 15.259}, "sites": [["Sc", "4e", 0, 0, 0.1682], ["Nb", "4c", 0, 0.5, 0], ["Sb", "4e", 0, 0, 0.3611]], "relaxed_in": "r²SCAN", "starting_structure": "a calculated one, made by putting other elements into a structure from the Materials Project or the Crystallography Open Database and relaxing it with the learned potential PET-OMat"}, "values": {"sites": {"Sc": {"Vzz_1e21_V_per_m2": -2.58, "asymmetry": 0.0, "isotope": "45Sc", "quadrupole_coupling_size_MHz": 13.7, "highest_NQR_line_MHz": 2.94}, "Nb": {"Vzz_1e21_V_per_m2": -8.51, "asymmetry": 0.2, "isotope": "93Nb", "quadrupole_coupling_size_MHz": 65.8, "highest_NQR_line_MHz": 10.9}, "Sb": {"Vzz_1e21_V_per_m2": -0.08, "asymmetry": 0.0, "Vzz_axis": "along c (towards a neighbouring Sc)", "isotope": "121Sb", "quadrupole_coupling_size_MHz": 1.05, "highest_NQR_line_MHz": 0.316}}}, "ground_state": {"method": "r²SCAN", "program": "dft", "energy_above_hull_meV_per_atom": 34, "magnetic_order": "none"}, "notes_on_the_results": {"notes": ["At Sb, a coarser mesh of k-points changes the gradient by 38%.", "By Löwdin's projections, Sb's p orbital along the axis of Vzz holds 1.30 electrons, and the two across it 1.28 each on average. These counts move charge from anions to cations, so they compare only between sites with like neighbours, and to about 0.03 electron. In our tests an imbalance of under 0.2 electron followed the gradient poorly.", "At Sc and Nb, a coarser mesh of k-points may change the gradient by up to a quarter, or by 0.04 × 10²¹ V/m² where it is small."]}, "run_times": {"this_property": ["r²SCAN single point with electric field gradients (6 atoms, 3,087 k-points): 9 s on 16 vCPUs (AMD EPYC).", "r²SCAN single point with electric field gradients (6 atoms, 1,728 k-points): 22 s on 4 vCPUs (AMD EPYC).", "r²SCAN single point (6 atoms, 800 k-points): 15 s on 4 vCPUs (AMD EPYC).", "Together these used 4.9 vCPU-minutes."]}}